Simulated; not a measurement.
{"formula": "Fr2OsCl6", "space_group": "Fm-3m", "property": "a calculation that gave no result", "of": {"calculation": "an absorption spectrum", "settings": {"gap": "HSE06", "wavelength": 589, "thickness": 500}}, "method": {"name": "an absorption spectrum, for the crystal as relaxed in r²SCAN+rVV10", "program": "dft"}, "notes": ["The remaining notes are on the crystal's structure and ground state.", "Nearly all the compounds of Fr from which the hull is built are copies of like elements' compounds, so a missing competing phase is likelier than usual.", "Without a U, the gap in r²SCAN+rVV10 of a compound with moments on an open d shell can be several times too narrow.", "r²SCAN+rVV10 can choose the wrong magnetic order, or give one to a crystal that really has none."], "caution": "The crystal's structure or ground state is in some doubt; see the notes after the results.", "structure": {"cell": {"a": 10.289}, "sites": [["Fr", "8c", 0.25, 0.25, 0.25], ["Os", "4a", 0, 0, 0], ["Cl", "24e", 0.2281, 0, 0]], "relaxed_in": "r²SCAN+rVV10", "starting_structure": "a guess, made by putting other elements into another crystal's structure, with its cell estimated from like compounds, by learned potentials and a fit to DFT's volumes"}, "ground_state": {"method": "r²SCAN+rVV10", "program": "dft", "energy_above_hull_meV_per_atom": 0, "magnetic_order": "ferromagnetic"}, "notes_on_the_results": {"notes": ["The electrons settled in another state when the spectrum was calculated.", "The remaining notes are on the crystal's structure and ground state.", "A distortion to a lower symmetry shifts atoms by up to 0.01 Å, which is averaged out in the structure that is given.", "The ground state leaves out spin–orbit coupling, which is strong on Os, and can change or remove the moments, and with them the order and any gap.", "By the formula's charges, its Os has four 5d electrons, and in an octahedron spin–orbit coupling usually leaves such an ion with no moment (J = 0). So the real crystal may well have no moments on Os, and no order of them. In our tests K₂OsBr₆ and Ba₂YIrO₆ kept their moments even with the coupling, though both are really non-magnetic (Warzanowski et al., doi:10.1103/PhysRevB.108.125120, 2023; and Hammerath et al., arXiv:1707.06027, 2017)."]}, "run_times": {"this_calculation": ["r²SCAN+rVV10 single point with independent-particle optics, stopped by an error (9 atoms, 5×5×5 k-mesh, 54 empty bands, spin-polarised): 25 s on 16 vCPUs (Intel Xeon).", "r²SCAN+rVV10 single point with independent-particle optics (9 atoms, 5×5×5 k-mesh, 1 k-point for the optics, 18 empty bands, spin-polarised): 1.7 min on 4 vCPUs (Intel Xeon).", "Together these used 14 vCPU-minutes."]}}